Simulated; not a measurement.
{"formula": "CeMn2Ge4O12", "space_group": "P4/nbm", "property": "magnetic ground state among collinear orders", "method": {"name": "r²SCAN+U (U = 1 eV on Ce and 1.7 eV on Mn)", "program": "dft", "known_error": "On oxides and halides with a U in our tests, it told rightly whether a magnet has a net moment or is an antiferromagnet in 158 of 184, missed measured ordered moments by 0.3 μB on average, and gave an order to 10 of 11 that really have none."}, "notes": ["The moments are spins alone, and a site's is that within a sphere whose radius is about 0.4 of its atom's shortest bond.", "In our tests on oxides of divalent Mn or Ni, the gap in r²SCAN with a U was mostly too narrow, by up to 1.8 eV."], "caution": "Some of these results are doubtful; see the notes after them.", "structure": {"origin_choice": 2, "cell": {"a": 9.876, "c": 4.912}, "sites": [["Ce", "2a", 0.25, 0.25, 0], ["Mn", "4e", 0, 0, 0], ["Ge", "8l", 0.5245, 0.25, 0.5], ["O", "8m", 0.1303, 0.8697, 0.3279], ["O", "16n", 0.0633, 0.1658, 0.2451]], "relaxed_in": "r²SCAN+U (U = 1 eV on Ce and 1.7 eV on Mn)", "starting_structure": "a calculated one from the Materials Project"}, "values": {"magnetic_order": "antiferromagnetic", "kind_of_order_is_decided_in_this_method": true, "net_moment_μB_per_formula_unit": 0.0, "site_moments_μB": {"Ce": [0.05, -0.05], "Mn": [4.21, -4.21]}, "list_of_orders": [{"order": "the ground state's order (spins opposed in all of the Mn–Mn pairs at 4.91 Å, none at 4.94 Å, all at 6.97 Å and none at 6.98 Å)", "energy_meV_per_magnetic_atom": -2.0}, {"order": "spins opposed in none of the Mn–Mn pairs at 4.91 Å, all at 4.94 Å, all at 6.97 Å and none at 6.98 Å", "energy_meV_per_magnetic_atom": -1.7}, {"order": "spins opposed in all of the Mn–Mn pairs at 4.91 Å, 1/4 at 4.94 Å, 3/4 at 6.97 Å and half at 6.98 Å", "energy_meV_per_magnetic_atom": -1.6}, {"order": "spins opposed in none of the Mn–Mn pairs at 4.91 Å, 3/4 at 4.94 Å, 3/4 at 6.97 Å and half at 6.98 Å", "energy_meV_per_magnetic_atom": -1.3}, {"order": "parallel spins", "energy_meV_per_magnetic_atom": 0}]}, "ground_state": {"method": "r²SCAN+U", "program": "dft", "energy_above_hull_meV_per_atom": 0}, "notes_on_the_results": {"notes": ["By their coarse meshes of k-points, the list's energies can be several meV off.", "Spins are opposed in all of the Mn–Mn pairs at 4.91 Å and in none at 4.94 Å. The spins form alternating (001) layers, 4.9 Å apart.", "This is the lowest state found from 15 collinear starts. The list's distances and energies, per Mn, are from rougher runs with fewer k-points, on the structure relaxed from parallel spins. With the full k-points, and relaxed only where that promised a gain, this state lies 2.0 meV per Mn below parallel spins. Relaxing this order promised next to no gain, so its structure is the one to which the parallel start relaxed. The list leaves out further states, from −1.1 up."]}}